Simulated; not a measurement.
{"formula": "Zr2WO4(PO4)2", "space_group": "Pbcn", "property": "surface energy and band edges", "of": {"face": "(0 1 0)", "termination": "2 O, with 2 O (out of WO2) at 0.27 Å, W (out of WO2) at 1.04 Å and 2 P at 1.76 Å beneath it as cut"}, "method": {"name": "r²SCAN on a slab, with HSE06 for the band edges that are marked so", "program": "dft", "known_error": "In our tests on ten faces, ionisation energies were on average 0.4 eV off in HSE06 and 0.8 in r²SCAN, and up to 1.1 and 1.7 too low (MgO), and seven faces' affinities 0.3 and 0.4 eV off on average, and up to 0.9 and 1.2; the surface energy is untested."}, "notes": ["The band edges are the crystal's own, and leave out the face's states in the gap.", "The cut isn't flat, but goes round some atoms.", "The cut breaks 6.9 Zr–O (2.03 to 2.18 Å) bonds per nm², for the two new faces together.", "The slab is bare and stoichiometric. A learned potential (PET-OMat) chose its cut and starting positions, from which r²SCAN relaxed it, with its middle held. A reconstruction may have been missed.", "The values leave out spin–orbit coupling.", "The remaining notes are on the crystal's structure and ground state.", "In a wide-gap oxide of Ti, V, Nb, Ta, Mo or W, the gap in r²SCAN is typically 0 to 15% below the measured edge of absorption, by our tests."], "structure": {"cell": {"a": 12.385, "b": 9.23, "c": 9.407}, "sites": [["Zr", "8d", 0.1307, 0.226, 0.0479], ["W", "4c", 0, 0.5384, 0.25], ["P", "8d", 0.1433, 0.1169, 0.3947], ["O", "8d", 0.0279, 0.1698, 0.4168], ["O", "8d", 0.0701, 0.3503, 0.8727], ["O", "8d", 0.0939, 0.4263, 0.1602], ["O", "8d", 0.1517, 0.0449, 0.9289], ["O", "8d", 0.1764, 0.1412, 0.239], ["O", "8d", 0.2192, 0.2008, 0.4935]], "relaxed_in": "r²SCAN", "starting_structure": "a calculated one from the Materials Project", "slab": {"atoms": 204, "thickness_A": 27.7, "surface_cell": {"a": 9.41, "b": 12.38, "gamma": 90.0}}}, "values": {"surface_energy_J_per_m2": 1.05, "ionisation_energy_eV": 10.26, "electron_affinity_eV": 6.07, "ionisation_energy_hse06_eV": 11.17, "electron_affinity_hse06_eV": 5.88, "gap_at_face_eV": 2.35, "filled_surface_states_above_valence_top_eV": 1.64, "empty_surface_states_below_conduction_bottom_eV": 0.2, "tensile_surface_stress_averaged_over_directions_N_per_m": 0.4, "outer_atoms_move_out_from_slab_middle_A": {"O": -0.03}}, "ground_state": {"method": "r²SCAN", "program": "dft", "energy_above_hull_meV_per_atom": 5, "magnetic_order": "none"}, "run_times": {"this_property": ["The learned potential PET-OMat, first guess at the structure, which DFT may not use (68 atoms): 21 s on 4 vCPUs (AMD EPYC).", "The learned potential PET-OMat, screening and relaxations of candidate slabs, 6 runs: from 9 s (at most 128 atoms) to 22 min (at most 200 atoms, 8 faces) on 16 vCPUs, summing to 39 min.", "r²SCAN relaxation in a fixed cell, 5 runs (4 k-points, cell with vacuum): from 30 s (68 atoms, 5 steps) to 3.0 min (204 atoms, 9 steps) on 16 vCPUs (AMD EPYC), summing to 9.1 min.", "r²SCAN single point, 13 runs: from 9 s (68 atoms, 18 k-points) to 11 min (204 atoms, 30 k-points, cell with vacuum) on 16 vCPUs, summing to 20 min.", "r²SCAN single point with band energies, 3 runs: from 10 s (68 atoms, 8 k-points, bands at 1 k-point) to 3.9 min (204 atoms, 6 k-points, bands at 14 k-points, cell with vacuum) on 16 vCPUs (AMD EPYC), summing to 6.2 min.", "r²SCAN single point with band energies (68 atoms, 4 k-points, bands at 1 k-point): 32 s on 4 vCPUs (AMD EPYC).", "HSE06 single point with band energies (68 atoms, 4 k-points, bands at 3 k-points): 31 s on 32 vCPUs (AMD EPYC).", "HSE06 single point, 2 runs (cell with vacuum): 80 s (68 atoms, 4 k-points) and 3.2 min (136 atoms, 2 k-points) on 16 vCPUs (AMD EPYC).", "Together these used 22 vCPU-hours.", "These runs were for 4 cuts of its faces together."]}}